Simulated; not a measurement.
{"formula": "La4Te2S3", "space_group": "Cmce", "property": "plasma frequency and Fermi velocity", "method": {"name": "r²SCAN+rVV10", "program": "The DFT code and BoltzTraP2 26.3.1", "known_error": "In our tests on 28 metals, its plasma frequencies missed the measured ones by 13% in the median and were mostly too high, most of all in the magnets Fe and FeSn, at 1.7 and 2.6 times the measured."}, "notes": ["BoltzTraP2 interpolated the bands from 523 irreducible k-points. The sums over the Fermi surface are at 300 K, without spin–orbit coupling. The plasma frequency is Drude's, unscreened. All electrons are taken to have one mean free path λ, which isn't calculated. Correlations that make electrons heavier are left out."], "caution": "Some of these results are doubtful; see the notes after them.", "structure": {"cell": {"a": 7.804, "b": 16.32, "c": 7.871}, "sites": [["La", "8e", 0.25, 0.0348, 0.25], ["La", "8f", 0, 0.1993, 0.9569], ["Te", "8f", 0, 0.1069, 0.5776], ["S", "4a", 0, 0, 0], ["S", "8e", 0.25, 0.2115, 0.25]], "relaxed_in": "r²SCAN+rVV10", "starting_structure": "a calculated one from the Alexandria database"}, "values": {"plasma_frequency_eV": 1.01, "rms_fermi_velocity_1e5_m_per_s": 2.25, "resistivity_times_mean_free_path_1e-16_ohm_m2": 116, "lowest_plasma_frequency_eV": 0.72, "highest_plasma_frequency_eV": 1.13, "resistivity_times_mean_free_path_along_best_axis_1e-16_ohm_m2": 90.6, "resistivity_times_mean_free_path_along_worst_axis_1e-16_ohm_m2": 191}, "ground_state": {"method": "r²SCAN+rVV10", "program": "dft", "energy_above_hull_meV_per_atom": 86, "magnetic_order": "none"}, "notes_on_the_results": {"notes": ["The plasma frequency is 1.13 eV along c, 1.12 along a and 0.72 along b, with a root mean square of 1.01. On their own k-mesh, these sums have 0.21 states per eV and atom at the Fermi level.", "The resistivity times λ is 90.6 × 10⁻¹⁶ Ω m² along c, 104 along a and 191 along b, with a harmonic mean of 116.", "In this method it has few carriers, whose number rests on a slight overlap of the bands, so these figures are only rough."]}, "run_times": {"this_property": ["r²SCAN+rVV10 single point with band energies, 7 runs (18 atoms, 90 k-points): from 14 s (bands at 36 k-points) to 2.1 min (bands at 320 k-points) on 16 vCPUs, summing to 7.7 min.", "BoltzTraP2, band interpolation and Boltzmann transport, 4 runs (18 atoms, 6 bands): from 2 s (84 irreducible k-points) to 3 s (523 irreducible k-points) on 4 vCPUs (AMD EPYC), summing to 10 s.", "Together these used 2.1 vCPU-hours."]}}